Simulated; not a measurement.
{"formula": "Cu2HgSnSeS3", "space_group": "Cm", "property": "point defect", "of": {"defect": "Er on Hg's site"}, "method": {"name": "r²SCAN supercell at one k-point, searched from several starting structures in PBEsol, corrected for its size, and set against HSE06's band edges, with the 4f electrons of Er held in the core, as many as Er³⁺ has", "program": "VASP 6.6.1, with our DFT code for the band edges and the permittivity, and pydefect 0.10.1 for the correction", "known_error": "This sort of defect wasn't checked systematically, but donors' levels deeper than 0.1 eV were 0.4 eV from measured ones on average, and anion vacancies' 0.6 eV; any level at which the 4f shell of Er gains or loses an electron is missing, and so is any charge that needs one; formation energies were 0.5 eV off for Schottky and Frenkel pairs, nearly all in halides, and a like calculation of neutral oxygen vacancies was 0.8 eV off; those tests had no host whose gap r²SCAN closes."}, "notes": ["Charges from +1 to −1 were calculated, in a supercell of 48 atoms whose images lie 10.5 Å apart. There, at one mean-value k-point, away from Γ, VASP relaxed eleven defect structures with PBEsol, and then, with r²SCAN, the best at each charge that the defect held. A relaxation stops, often at its first step in the second functional, once it is predicted to gain under 4 meV more in the first or 8 meV in the second, and that gain is counted. One that runs out of steps may have up to 50 meV left. The size correction (after Kumagai and Oba) uses a static permittivity of 14.2 to 17.0 by axis, from our DFT code's perturbation theory with r²SCAN. That functional gives this crystal next to no gap, so the permittivity is a rough one, from a coarse k-mesh that avoids the points of high symmetry.", "The 4f electrons of Er are held in the core, so any band edge, level or trapping that they would bring is left out.", "The remaining notes are on the crystal's structure and ground state.", "r²SCAN puts Cu's and Ag's filled d levels too high, so such a compound's gap is typically 0.6 to 1.1 eV too narrow, and can close."], "caution": "Some of these results are doubtful; see the notes after them.", "values": {"host_band_gap_eV": 0.62, "stable_charges": [1, 0], "transition_levels": [{"charges": "+1/0", "above_valence_band_eV": 0.61, "below_conduction_band_eV": 0.01, "kind": "shallow donor"}], "formation_energy_with_fermi_level_at_valence_band_top_eV": {"+1": 0.66, "0": 1.27}, "formation_energy_with_fermi_level_in_mid_gap_eV": 0.97, "growth_for_these_energies": {"favours_the_defect": "most", "chemical_potentials_from_elements_at_0_K_eV": {"Er": -5.14, "Hg": 0.0}, "in_equilibrium_with": ["the phases into which the crystal would decompose, in its place", "elemental Hg", "solid HgSe from the Materials Project", "solid SnS from the Materials Project", "solid Er₂S₃ (structure by analogy)", "solid SnSe from the Materials Project"]}}, "structure": {"cell": {"a": 7.993, "b": 7.996, "c": 6.811, "beta": 125.59}, "sites": [["Cu", "4b", 0, 0.2354, 0], ["Hg", "2a", 0.4927, 0, 0.4815], ["Sn", "2a", 0.9855, 0, 0.4834], ["Se", "2a", 0.3779, 0, 0.7762], ["S", "2a", 0.8892, 0, 0.7654], ["S", "4b", 0.351, 0.2607, 0.2053]], "relaxed_in": "r²SCAN", "starting_structure": "a calculated one from the Open Quantum Materials Database"}, "ground_state": {"method": "r²SCAN", "program": "our DFT code", "energy_above_hull_meV_per_atom": 26, "magnetic_order": "none"}, "notes_on_the_results": {"notes": ["Aligned by the mean electrostatic potential, HSE06's valence-band top lies 0.58 eV below r²SCAN's, and its conduction-band bottom 0.01 eV above r²SCAN's, whose gap is 0.04 eV with the supercell's settings. Since its bands meet or nearly do, r²SCAN's edges needn't be the same states as HSE06's, so whatever rests on them is rough. Spin–orbit coupling is left out, and may narrow that gap by up to a few tenths of an eV. Unless it is said below, a deep level stays put while those edges move, so its depth changes by that edge's shift.", "The level (+1/0) is shallow: no deeper state of its electron was found by a search that began in PBEsol, and a hydrogen-like model with a calculated band mass of 0.1 free-electron masses binds it by under 0.01 eV.", "At a charge of +1, it has 3 S at 2.57 to 2.61 Å and 1 Se at 2.70 Å, where Hg had 3 S at 2.58 Å and 1 Se at 2.65 Å.", "These energies put the crystal 26 meV per atom above its competing phases of other formulas, which is within the functional's error, so it is taken as level with them, which narrows the chemical potentials' range or fixes them.", "With the Fermi level at the valence-band top, the formation energy is 2.96 eV at a charge of −1. By these runs that charge is never stable, and in a larger cell the defect may not keep it.", "With so narrow a gap in r²SCAN the bands are far from parabolic, so the band mass is rough, and so is a shallow level's depth. Only the nearest neighbours are listed, so longer bonds may be left out."]}, "run_times": {"this_property": ["Our DFT code, r²SCAN single point (8 atoms, 60 k-points): 6 s on 4 vCPUs (AMD EPYC).", "Our DFT code, HSE06 single point with band energies, 2 runs (8 atoms, 80 k-points): 1.7 min (bands at 5 k-points) and 2.6 min (bands at 2 k-points) on 16 vCPUs (Intel Xeon).", "Our DFT code, HSE06 single point (8 atoms, 80 k-points): 80 s on 16 vCPUs (Intel Xeon).", "Our DFT code, r²SCAN single point with band energies (8 atoms, 5×5×5 k-mesh, bands at 4 k-points): 12 s on 4 vCPUs (AMD EPYC).", "Our DFT code, r²SCAN DFPT permittivity and Born charges with their ground state (8 atoms, 48 k-points): 3.1 min on 16 vCPUs (Intel Xeon).", "Our DFT code, r²SCAN DFPT Γ-point phonons with their ground state (8 atoms, 48 k-points): 11 min on 16 vCPUs (Intel Xeon).", "pydefect, finite-size charge corrections, 10 runs: 2 to 3 s each on 4 vCPUs (AMD EPYC), summing to 21 s.", "Its runs, timed or not, include those on the perfect crystal, and any on an element, but not those behind its hull of competing phases."]}}